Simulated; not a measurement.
{"formula": "Ca(BF4)F", "space_group": "C2/c", "property": "refractive index and optical absorption", "method": {"name": "r²SCAN by independent particles, moved to HSE06's gap, without excitons, local fields, phonons or spin–orbit coupling", "program": "dft", "known_error": "In our tests on 54 crystals with direct gaps over 1.2 eV, it missed the refractive index measured below the gap by 3% on average, while Abbe numbers were about a quarter too high, and absorption near the edge was often only half the measured."}, "notes": ["The onsets rest on HSE06's gap, which is too narrow in such halides, and leave out excitons, which lower a real edge and so take back part of that error. In our tests on five, that gap lay from 1.5 eV under the measured edge of absorption to 0.3 above it.", "The remaining notes are on the crystal's structure and ground state.", "The gap of a halide in r²SCAN is typically 25 to 35% too narrow, by our tests."], "values": {"refractive_index_at_long_wavelengths": 1.32, "electronic_permittivity": 1.76, "refractive_index_at_589_nm": 1.33, "refractive_index_at_589_nm_by_polarisation": {"along b": 1.32, "at 30° from c": 1.32, "at 59° from a": 1.35}, "birefringence_at_long_wavelengths": 0.027, "birefringence_at_589_nm": 0.028, "abbe_number": 120, "onset_of_direct_absorption_at_1_per_μm_eV": 9.07, "onset_above_band_gap_eV": 0.06, "onset_of_direct_absorption_at_10_per_μm_eV": 10.8, "direct_absorption_at_589_nm_per_μm": 0, "efficiency_of_an_ideal_solar_cell_0.5_μm_thick_by_direct_absorption_percent": 0.0}, "structure": {"cell": {"a": 8.116, "b": 7.538, "c": 7.987, "beta": 118.88}, "sites": [["Ca", "4c", 0.25, 0.25, 0], ["B", "4e", 0, 0.1432, 0.25], ["F", "4e", 0, 0.6657, 0.25], ["F", "8f", 0.0906, 0.249, 0.1761], ["F", "8f", 0.1332, 0.0354, 0.3967]], "relaxed_in": "r²SCAN", "starting_structure": "a calculated one from the Alexandria database"}, "ground_state": {"method": "r²SCAN", "program": "dft", "energy_above_hull_meV_per_atom": 74, "magnetic_order": "none"}, "notes_on_the_results": {"notes": ["Every transition is moved up by 1.31 eV, which makes the least direct gap 9.01 eV, as in HSE06. That is also its band gap.", "The transition across r²SCAN's least direct gap, at Γ, is allowed: its Kane energy 2|p|²/m is 1.39 eV, as a mean over polarisations. That is summed over the 3 transitions within about 0.03 eV of the lowest.", "Some polarisation reaches 1 per μm at 9.04 eV, and at 9.32 eV all of them do, a spread of 0.28 eV. The first polarisation lies along b and the last at 58° from c, 90° apart.", "Up to 16 eV, the mean ε₂, smoothed by 0.1 eV, has peaks of 1.4 at 11.3 eV, 1.7 at 13.1 eV and 1.1 at 14.7 eV."]}, "run_times": {"this_property": ["HSE06 single point with band energies (14 atoms, 30 k-points, bands at 4 k-points): 15 s on 16 vCPUs (AMD EPYC).", "r²SCAN single point with independent-particle optics, 2 runs (14 atoms, 98 k-points): 19 s (1 k-point for the optics, 46 empty bands) and 6.2 min (65 empty bands, k·p interpolation between the k-points) on 4 vCPUs (AMD EPYC).", "Together these used 30 vCPU-minutes."]}}